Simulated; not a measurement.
{"formula": "MgZnS2", "space_group": "Pmc2_1", "property": "spontaneous polarisation and its reversal", "method": {"name": "r²SCAN, by the Berry phase along a path from a relaxed non-polar structure, at 0 K", "program": "The DFT code, with our own scripts for that structure, the path, the branch and the barrier", "known_error": "In our tests on 22 ferroelectric phases, the polarisation at 0 K was typically 28% from the one measured at finite temperature and usually too high, by half or more in all five with barriers under 5 meV per atom. At worst it was 6.6 times the measured one in SrBi₂Ta₂O₉ and 3.5 times in Sn₂P₂S₆, or 1.9 and 2.3 times other published values, which we took up only after seeing those misses. No measurement tests the barrier or the field."}, "notes": ["The polarisation is the change from the reference, a non-polar structure halfway to the reversed crystal, on the one branch that the Berry phase follows over 7 points of a path from there to the crystal, which are interpolated and not relaxed. It is the charge that this route carries, and one that moves other atoms, or turns whole molecules, can give another size or the opposite sign.", "The reference was relaxed with its symmetry held, and is given with its own axes, origin and order of sites.", "The shifts of the crystal's sites run from the reference to the crystal, and are measured from the mean of the S atoms.", "The reference is the top of the path. Another route could be easier.", "The ideal field comes from the path's steepest slope of the energy against the polarisation, with the whole crystal turning over at once. Real crystals switch at far lower fields, by moving the walls between domains, if they don't break down first.", "Of four far references that were found, DFT was given only the one that a learned potential, PET-OMat, chose after relaxing each itself. No value here is the potential's.", "The remaining notes are on the crystal's structure and ground state.", "The gap in r²SCAN is typically 20 to 30% too narrow, by our tests."], "caution": "Some of these results are doubtful; see the notes after them.", "structure": {"cell": {"a": 3.906, "b": 6.795, "c": 6.368}, "sites": [["Mg", "2a", 0, 0.1708, 0], ["Zn", "2b", 0.5, 0.336, 0.5], ["S", "2a", 0, 0.1737, 0.3853], ["S", "2b", 0.5, 0.3434, 0.8679]], "relaxed_in": "r²SCAN", "starting_structure": "a calculated one from the Alexandria database"}, "values": {"spontaneous_polarisation_μC_per_cm2": 59.3, "switching_barrier_upper_bound_meV_per_atom": 113, "polar_well_depth_upper_bound_meV_per_atom": 113, "ideal_switching_field_upper_bound_MV_per_cm": 28.9, "its_components_along_the_axes_μC_per_cm2": {"c": 59.3}, "quanta_between_branches_μC_per_cm2": {"c": 60.4}, "shifts_along_the_polarisation_Å": {"Mg": 0.79, "Zn": 0.79, "S1": 0.06, "S2": -0.06}, "reference_band_gap_eV": 2.3, "reference_energy_above_the_crystal_meV_per_atom": 113, "reference_structure": {"space_group": "Pmma", "cell": {"a": 5.456, "b": 4.116, "c": 7.204}, "sites": [["Mg", "2e", 0.25, 0, 0.1705], ["Zn", "2f", 0.25, 0.5, 0.6647], ["S", "2e", 0.25, 0, 0.8273], ["S", "2f", 0.25, 0.5, 0.3446]]}}, "ground_state": {"method": "r²SCAN", "program": "dft", "energy_above_hull_meV_per_atom": 26, "magnetic_order": "none"}, "notes_on_the_results": {"notes": ["The path has a gap at every point that was calculated.", "The search went on to far references, which take a large shear, or a shift of over 1.2 Å for some atom or 0.56 Å as a root mean square. Their paths' values are printed only for comparison, since a real crystal may well not switch by so long a route.", "A far one, in space group P4/mmm, lies 141 meV per atom above the crystal. Its unrelaxed path's barrier is 204 meV per atom, and it carries 59.3 μC/cm²."]}, "run_times": {"this_property": ["r²SCAN relaxation, 4 runs (8 atoms): from 8 s (72 k-points, 3 steps) to 13 s (54 k-points, 10 steps) on 4 vCPUs (AMD EPYC), summing to 44 s.", "r²SCAN relaxation (8 atoms, 250 k-points, 4 steps): 5 s on 16 vCPUs (AMD EPYC).", "r²SCAN single point, 2 runs: 6 s (4 atoms, 500 k-points) and 9 s (8 atoms, 224 k-points) on 4 vCPUs (AMD EPYC).", "r²SCAN single point with band energies, 5 runs: from 5 s (4 atoms, 360 k-points, bands at 37 k-points) to 11 s (8 atoms, 72 k-points, bands at 92 k-points) on 4 vCPUs (AMD EPYC), summing to 36 s.", "r²SCAN single point with Berry-phase polarisation, 17 runs (8 atoms): from 20 s (270 k-points) to 68 s (640 k-points) on 4 vCPUs (AMD EPYC), summing to 13 min.", "The learned potential PET-OMat, screening of polarisation-switching paths (8 atoms, 4 paths): 13 s on 4 vCPUs (Intel Xeon).", "Together these used 59 vCPU-minutes."]}}